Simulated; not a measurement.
{"formula": "C26H18N6PtS4", "space_group": "P-1", "property": "electric field gradients and quadrupole couplings", "method": {"name": "r²SCAN+rVV10", "program": "dft", "known_error": "In our tests on 74 crystals, 83 quadrupole couplings of various elements lay typically 10% from the measured ones, and within 25% four times in five, though small ones can be far off."}, "notes": ["The gradients are for atoms at rest. Vzz is the tensor's principal value of largest size. A coupling is the size of eQVzz/h, for the isotope's tabulated quadrupole moment Q (Stone, IAEA, INDC(NDS)-0833, 2021). A site's number counts its element's sites in the structure's order.", "Spin–orbit coupling is left out, which can move the gradients at and beside Pt. In our tests it moved some heavy elements' by next to nothing, and Bi's in Bi₂Se₃ by over half.", "Our tests had no ²H, and no ¹⁴N in a molecule. Where water or a CH₃, NH₃ or NH₄ group turns, a measured coupling is an average, and can be far smaller."], "caution": "The crystal's structure or ground state is in some doubt; see the notes after the results.", "structure": {"cell": {"a": 8.086, "b": 8.745, "c": 9.456, "alpha": 70.75, "beta": 82.21, "gamma": 84.77}, "sites": [["Pt", "1a", 0, 0, 0], ["C", "2i", 0.0357, 0.7436, 0.6554], ["C", "2i", 0.046, 0.8532, 0.734], ["C", "2i", 0.15, 0.9813, 0.6803], ["C", "2i", 0.2434, 1.0144, 0.5371], ["C", "2i", 0.2391, 0.5864, 0.0898], ["C", "2i", 0.2516, 0.6799, 0.3059], ["C", "2i", 0.2907, 0.588, 0.9439], ["C", "2i", 0.382, 0.4187, 0.4619], ["C", "2i", 0.3788, 0.5875, 0.4087], ["C", "2i", 0.4104, 0.6939, 0.8565], ["C", "2i", 0.4267, 0.7852, 0.066], ["C", "2i", 0.4792, 0.7939, 0.9192], ["C", "2i", 0.503, 0.3316, 0.5522], ["N", "2i", 0.0226, 0.6449, 0.6007], ["N", "2i", 0.3078, 0.6832, 0.1482], ["N", "2i", 0.3204, 0.0452, 0.4192], ["H", "2i", 0.1316, 0.6237, 0.3387], ["H", "2i", 0.1439, 0.5094, 0.1633], ["H", "2i", 0.2334, 0.5081, 0.9004], ["H", "2i", 0.2331, 0.8058, 0.3037], ["H", "2i", 0.2882, 0.3554, 0.4343], ["H", "2i", 0.4511, 0.6997, 0.741], ["H", "2i", 0.4249, 0.1248, 0.1461], ["H", "2i", 0.4772, 0.8561, 0.1233], ["H", "2i", 0.5061, 0.2001, 0.5915], ["S", "2i", 0.074, 0.1913, 0.0927], ["S", "2i", 0.1724, 0.1085, 0.7824]], "relaxed_in": "r²SCAN+rVV10", "starting_structure": "a measured one from the Crystallography Open Database"}, "values": {"sites": {"Pt": {"Vzz_1e21_V_per_m2": null}, "C1": {"Vzz_1e21_V_per_m2": -3.54, "asymmetry": 0.12}, "C2": {"Vzz_1e21_V_per_m2": 1.03, "asymmetry": 0.23}, "C3": {"Vzz_1e21_V_per_m2": 0.89, "asymmetry": 0.67}, "C4": {"Vzz_1e21_V_per_m2": -3.49, "asymmetry": 0.11}, "C5": {"Vzz_1e21_V_per_m2": -3.36, "asymmetry": 0.62}, "C6": {"Vzz_1e21_V_per_m2": 4.33, "asymmetry": 0.33}, "C7": {"Vzz_1e21_V_per_m2": 3.17, "asymmetry": 0.17}, "C8": {"Vzz_1e21_V_per_m2": 3.07, "asymmetry": 0.05}, "C9": {"Vzz_1e21_V_per_m2": 2.34, "asymmetry": 0.74}, "C10": {"Vzz_1e21_V_per_m2": 4.07, "asymmetry": 0.07}, "C11": {"Vzz_1e21_V_per_m2": -3.14, "asymmetry": 0.51}, "C12": {"Vzz_1e21_V_per_m2": 3.42, "asymmetry": 0.23}, "C13": {"Vzz_1e21_V_per_m2": 3.09, "asymmetry": 0.08}, "N1": {"Vzz_1e21_V_per_m2": -7.8, "asymmetry": 0.28, "Vzz_axis": "towards a neighbouring C", "isotope": "14N", "quadrupole_coupling_size_MHz": 3.86, "highest_NQR_line_MHz": 3.16}, "N2": {"Vzz_1e21_V_per_m2": -2.07, "asymmetry": 0.08, "Vzz_axis": "at 89° to its shortest bond (to C)", "isotope": "14N", "quadrupole_coupling_size_MHz": 1.02, "highest_NQR_line_MHz": 0.788}, "N3": {"Vzz_1e21_V_per_m2": -7.51, "asymmetry": 0.28, "Vzz_axis": "towards a neighbouring C", "isotope": "14N", "quadrupole_coupling_size_MHz": 3.71, "highest_NQR_line_MHz": 3.04}, "H1": {"Vzz_1e21_V_per_m2": 2.62, "asymmetry": 0.07, "isotope": "2H", "quadrupole_coupling_size_MHz": 0.181, "highest_NQR_line_MHz": 0.139}, "H2": {"Vzz_1e21_V_per_m2": 2.76, "asymmetry": 0.09, "isotope": "2H", "quadrupole_coupling_size_MHz": 0.19, "highest_NQR_line_MHz": 0.147}, "H3": {"Vzz_1e21_V_per_m2": 2.84, "asymmetry": 0.05, "isotope": "2H", "quadrupole_coupling_size_MHz": 0.196, "highest_NQR_line_MHz": 0.15}, "H4": {"Vzz_1e21_V_per_m2": 2.66, "asymmetry": 0.07, "isotope": "2H", "quadrupole_coupling_size_MHz": 0.183, "highest_NQR_line_MHz": 0.141}, "H5": {"Vzz_1e21_V_per_m2": 2.81, "asymmetry": 0.07, "isotope": "2H", "quadrupole_coupling_size_MHz": 0.194, "highest_NQR_line_MHz": 0.149}, "H6": {"Vzz_1e21_V_per_m2": 2.8, "asymmetry": 0.03, "isotope": "2H", "quadrupole_coupling_size_MHz": 0.193, "highest_NQR_line_MHz": 0.146}, "H7": {"Vzz_1e21_V_per_m2": 2.81, "asymmetry": 0.05, "isotope": "2H", "quadrupole_coupling_size_MHz": 0.194, "highest_NQR_line_MHz": 0.148}, "H8": {"Vzz_1e21_V_per_m2": 2.77, "asymmetry": 0.1, "isotope": "2H", "quadrupole_coupling_size_MHz": 0.192, "highest_NQR_line_MHz": 0.148}, "H9": {"Vzz_1e21_V_per_m2": 2.8, "asymmetry": 0.07, "isotope": "2H", "quadrupole_coupling_size_MHz": 0.194, "highest_NQR_line_MHz": 0.149}, "S1": {"Vzz_1e21_V_per_m2": 18.2, "asymmetry": 0.37, "isotope": "33S", "quadrupole_coupling_size_MHz": 30.6, "highest_NQR_line_MHz": 15.7}, "S2": {"Vzz_1e21_V_per_m2": 18.5, "asymmetry": 0.35, "isotope": "33S", "quadrupole_coupling_size_MHz": 31.1, "highest_NQR_line_MHz": 15.9}}}, "ground_state": {"method": "r²SCAN+rVV10", "program": "dft", "energy_above_hull_meV_per_atom": 276, "magnetic_order": "none"}, "notes_on_the_results": {"notes": ["In 10²¹ V/m², Vzz comes out as −17.3 (asymmetry 0.13) at Pt. That isn't given as a value, since it's what is left of large parts that cancel, on which our codes have disagreed.", "By Löwdin's projections, N1's p orbital along the axis of Vzz holds 1.48 electrons, and the two across it 1.12 each on average; N2's p orbital along the axis of Vzz holds 1.36 electrons, and the two across it 1.21 each on average; N3's p orbital along the axis of Vzz holds 1.49 electrons, and the two across it 1.12 each on average. These counts move charge from anions to cations, so they compare only between sites with like neighbours, and to about 0.03 electron. In our tests such counts followed large changes of a gradient, but not always those of about 10%.", "The remaining notes are on the crystal's structure and ground state.", "Its volume ends 6% smaller than in the measured structure from which it began. The calculation leaves out thermal and zero-point expansion.", "In our tests on crystals of molecules, so narrow a gap in r²SCAN+rVV10 was typically 25 to 40% narrower than HSE06's."]}, "run_times": {"this_property": ["r²SCAN+rVV10 single point with electric field gradients (55 atoms, 75 k-points): 40 s on 16 vCPUs (Intel Xeon).", "r²SCAN+rVV10 single point (55 atoms, 75 k-points): 68 s on 16 vCPUs (Intel Xeon).", "Together these used 29 vCPU-minutes."]}}